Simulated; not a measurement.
{"formula": "NbSe2S", "space_group": "P2_1/m", "property": "plasma frequency and Fermi velocity", "method": {"name": "r²SCAN+rVV10", "program": "The DFT code and BoltzTraP2 26.3.1", "known_error": "In our tests on 28 metals, its plasma frequencies missed the measured ones by 13% in the median and were mostly too high, most of all in the magnets Fe and FeSn, at 1.7 and 2.6 times the measured."}, "notes": ["BoltzTraP2 interpolated the bands from 357 irreducible k-points. The sums over the Fermi surface are at 300 K, without spin–orbit coupling. The plasma frequency is Drude's, unscreened. All electrons are taken to have one mean free path λ, which isn't calculated. Correlations that make electrons heavier are left out."], "values": {"plasma_frequency_eV": 4.78, "rms_fermi_velocity_1e5_m_per_s": 7.78, "resistivity_times_mean_free_path_1e-16_ohm_m2": 19.6, "lowest_plasma_frequency_eV": 1.65, "highest_plasma_frequency_eV": 7.28, "resistivity_times_mean_free_path_along_best_axis_1e-16_ohm_m2": 11.3, "resistivity_times_mean_free_path_along_worst_axis_1e-16_ohm_m2": 93.9}, "structure": {"cell": {"a": 5.168, "b": 3.43, "c": 9.28, "beta": 98.08}, "sites": [["Nb", "2e", 0.2116, 0.25, 0.3468], ["Se", "2e", 0.0735, 0.25, 0.8259], ["Se", "2e", 0.5913, 0.25, 0.8269], ["S", "2e", 0.7379, 0.25, 0.4521]], "relaxed_in": "r²SCAN+rVV10", "starting_structure": "a calculated one from the Open Quantum Materials Database"}, "ground_state": {"method": "r²SCAN+rVV10", "program": "dft", "energy_above_hull_meV_per_atom": 21, "magnetic_order": "none"}, "notes_on_the_results": {"notes": ["The plasma frequency is 7.28 eV along a, 3.59 along b and 1.65 normal to the ab plane, with a root mean square of 4.78. On their own k-mesh, these sums have 0.29 states per eV and atom at the Fermi level.", "The resistivity times λ is 11.3 × 10⁻¹⁶ Ω m² along a, 18.6 along b and 93.9 normal to the ab plane, with a harmonic mean of 19.6."]}, "run_times": {"this_property": ["r²SCAN+rVV10 single point with band energies, 3 runs (8 atoms, 288 k-points): from 9 s (bands at 131 k-points) to 16 s (bands at 320 k-points) on 16 vCPUs (AMD EPYC), summing to 35 s.", "BoltzTraP2, band interpolation and Boltzmann transport, 2 runs (8 atoms, 4 bands): 4 s (357 irreducible k-points) and 5 s (131 irreducible k-points) on 4 vCPUs (AMD EPYC).", "Together these used 9.9 vCPU-minutes."]}}